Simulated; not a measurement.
{"formula": "Ag2ZnSiSe4", "space_group": "I-4", "property": "point defect", "of": {"defect": "Al on Si's site"}, "method": {"name": "HSE06 supercell at one k-point, with the atoms held where r²SCAN left them after a search in PBEsol, and corrected for its size", "program": "VASP 6.6.1, with our DFT code for the band gap and the permittivities, and pydefect 0.10.1 for the correction", "known_error": "Only two deep acceptors' levels were checked, which were 0.06 and 0.13 eV deeper than measured."}, "notes": ["Charges from +1 to −1 were calculated, in a supercell of 48 atoms whose images lie 10.9 Å apart. There, at one mean-value k-point, away from Γ, VASP relaxed seven defect structures with PBEsol, and then, with r²SCAN, the best at each charge that the defect held. A relaxation stops, often at its first step in the second functional, once it is predicted to gain under 4 meV more in the first or 8 meV in the second, and that gain is counted. One that runs out of steps may have up to 50 meV left. The size correction (after Kumagai and Oba) uses a static permittivity of 9.5 to 10.0 by axis.", "Only the nearest neighbours are listed, so longer bonds may be left out.", "The remaining notes are on the crystal's structure and ground state.", "r²SCAN puts Cu's and Ag's filled d levels too high, so such a compound's gap is typically 0.6 to 1.1 eV too narrow, and can close."], "caution": "Some of these results are doubtful; see the notes after them.", "values": {"host_band_gap_eV": 1.97, "stable_charges": [0, -1], "transition_levels": [{"charges": "0/-1", "above_valence_band_eV": null, "below_conduction_band_eV": null}]}, "structure": {"cell": {"a": 5.981, "c": 10.79}, "sites": [["Ag", "2a", 0, 0, 0], ["Ag", "2c", 0, 0.5, 0.25], ["Zn", "2b", 0, 0, 0.5], ["Si", "2d", 0, 0.5, 0.75], ["Se", "8g", 0.2096, 0.2645, 0.6295]], "relaxed_in": "r²SCAN", "starting_structure": "a calculated one, made by putting other elements into a structure from the Materials Project or the Crystallography Open Database and relaxing it with the learned potential PET-OMat"}, "ground_state": {"method": "r²SCAN", "program": "our DFT code", "energy_above_hull_meV_per_atom": 6, "magnetic_order": "none"}, "notes_on_the_results": {"notes": ["VASP then ran HSE06 on three of the defect's structures and on the perfect cell, with the atoms held. Those are the states that were stable in r²SCAN or might become so, and the hybrid hasn't tested any other charge. The valence-band top is the perfect cell's highest level, moved by r²SCAN's step from its k-point to the true top, and the gap of 2.0 eV is HSE06's by our DFT code.", "A carrier is widely spread in the hybrid. In so small a cell its exchange with itself and the size correction then make its level too deep, so that isn't settled. In our tests such acceptors came out 0.15 to 0.35 eV deeper than measured.", "As the Fermi level rises through the gap, the defect's charge goes from 0 to −1. (0/−1) isn't settled, and came out 0.34 eV above the valence-band top and 1.64 eV below the conduction-band bottom. No positive state was found to be stable in the gap (though +1 misses by under 0.01 eV).", "Counting from the valence-band top, the study from r²SCAN's energies, in the same gap, has (0/−1) at 0.19 eV.", "At a charge of −1, it has 4 Se at 2.37 Å, where Si had 4 Se at 2.29 Å. At a charge of 0, with one unpaired electron, it has 4 Se at 2.38 Å, where Si had 4 Se at 2.29 Å.", "At a charge of 0 a carrier has a wide orbital, which in so small a cell gains up to 0.11 eV too much by exchange with itself, so it may be bound that much less."]}, "run_times": {"this_property": ["Our DFT code, r²SCAN single point (8 atoms, 4×4×4 k-mesh): 10 s on 4 vCPUs (AMD EPYC).", "Our DFT code, HSE06 single point with band energies (8 atoms, 75 k-points, bands at 2 k-points): 57 s on 16 vCPUs (AMD EPYC).", "Our DFT code, r²SCAN single point with band energies (8 atoms, 5×5×5 k-mesh, bands at 4 k-points): 11 s on 4 vCPUs (AMD EPYC).", "Our DFT code, r²SCAN DFPT Γ-point phonons, permittivity and Born charges with their ground state (8 atoms, 128 k-points, further k-points of its own for the field's response): 70 s on 16 vCPUs (AMD EPYC).", "pydefect, finite-size charge corrections, 9 runs: 2 to 3 s each on 4 vCPUs, summing to 19 s.", "Its runs, timed or not, include those on the perfect crystal, and the semilocal search for the defect's structures."]}}